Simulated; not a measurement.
{"formula": "ErBiCl6", "space_group": "C2", "property": "band gap", "method": {"name": "HSE06, without phonons or spin–orbit coupling, but for the values that name the coupling", "program": "Our DFT code (and our DFT code for the ground state's spin–orbit coupling)", "known_error": "In our tests on 56 compounds of Tl, Pb or Bi, HSE06 without spin–orbit coupling missed the measured gap by 0.5 eV on average, and was usually too wide."}, "notes": ["HSE06's band edges were sought on its k-mesh, at points where the ground state's bands lie at or near their edges, and where its own levels pointed to a narrower gap. So a place that symmetry doesn't fix is usually taken from those bands, and is only rough.", "Real 4f levels can lie within the gap, and absorb light below it.", "In our tests on 16 gaps under 4 eV, HSE06 with the coupling was 0.2 eV narrower than measured on average, and it can be 1 eV narrower in an ionic crystal.", "Coordinates of k are in the reciprocal axes of the conventional cell.", "The remaining notes are on the crystal's structure and ground state.", "Er is calculated as trivalent, with its 4f electrons held in the core, so their moment and levels are left out. Its PAW file is pslibrary's, regenerated with an added f projector that was set by agreement with VASP."], "values": {"band_gap_eV": 5.05, "gap_type": "indirect", "valence_top_at": "near k = (0.23, 0.07, 0.26)", "conduction_bottom_at": "near k = (0.04, 0, 0.21)", "least_direct_gap_eV": 5.08, "least_direct_gap_at": "near k = (0.18, 0.02, 0.24)", "band_gap_with_spin_orbit_eV": 3.9, "least_direct_gap_with_spin_orbit_eV": 3.97}, "structure": {"cell": {"a": 6.86, "b": 11.86, "c": 6.317, "beta": 111.05}, "sites": [["Er", "2a", 0, 0, 0], ["Bi", "2a", 0, 0.6677, 0], ["Cl", "4c", 0.2272, 0.8398, 0.2553], ["Cl", "4c", 0.2347, 0.0058, 0.7534], ["Cl", "4c", 0.2493, 0.155, 0.2495]], "relaxed_in": "r²SCAN+rVV10", "starting_structure": "a calculated one from the Open Quantum Materials Database"}, "ground_state": {"method": "r²SCAN+rVV10", "program": "Our DFT code, and our DFT code for spin–orbit coupling", "energy_above_hull_meV_per_atom": 18, "band_gap_eV": 4.46, "band_gap_with_spin_orbit_eV": 3.31, "magnetic_order_without_4f_moments": "none"}, "notes_on_the_results": {"notes": ["At their nearest, the two edges' k-points lie 0.21 Å⁻¹ apart.", "The gap with spin–orbit coupling is HSE06's, less the 1.15 eV that the coupling takes from the gap in r²SCAN+rVV10 on this structure. That is only an estimate. The least direct gap with it is estimated in the same way. HSE06 itself wasn't run with the coupling, which the build that ran it can't add with 4f electrons in the core.", "The remaining notes are on the crystal's structure and ground state.", "The earlier builds can't add it with PAW files that hold 4f electrons in the core. The two runs' gaps are 3.30 eV with the coupling and 4.46 eV without it, and the gap that is given adds that change to the ground state's own."]}, "run_times": {"this_property": ["Our DFT code, HSE06 single point with band energies (8 atoms, 3×3×3 k-mesh, bands at 8 k-points): 44 s on 16 vCPUs (AMD EPYC)."]}}